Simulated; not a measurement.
{"subject": "A step of wet etching: the Si–Si bond of SiF₃–SiH₃, attacked in water by F⁻ with NH₄⁺, with 3 further water molecules", "context": "The cluster is a free molecule that stands for one site of silicon, with no lattice to hold it. The etchant is met in ammonium fluoride. Clusters and etchants are crossed systematically, so this needn't be a workable etch, and one step's rate isn't a film's etch rate.", "cluster_smiles": "F[Si:1](F)(F)[SiH3:2]", "etchant_smiles": "[F-:3].[NH4+]", "numbered_atoms": "1 is the centre, 2 leaves it, and 3 or an atom like it attacks. Protons on N, O, S and halogens are free to move, so the names are of the starting forms.", "total_charge": 0, "method": {"search": "A learned potential (OrbMol-v2), with a correction for the solvent that we fitted to DFT, searched at random for the complexes, intermediates and saddles, with protons passing directly or by way of the other molecules. It kept only paths on which the named etchant breaks the named bond, though a water may bind the centre too, and which leave the cluster's other bonds whole. So an attack by another of the molecules, on another bond or on a capping group may be faster. Most of that search ran on a quicker network that we taught to copy the potential, which then refined the lowest. All structures are closed shells, so no path by way of radicals, or of the solid's own electrons and holes, was searched.", "structures_and_vibrations": "B3LYP-D4 in PySCF, in a C-PCM continuum of water with SMD's radii (but at least 2 Å for metals), then converged the lowest candidates, followed each saddle downhill to both its ends by relaxations in short steps, and gave the vibrations, by differences of its forces. Its basis is def2-SVP on H to F, and def2-TZVP on heavier atoms without the main groups' f functions, with diffuse functions on N, chalcogens and halogens. Every structure, vibration and energy here is from DFT or beyond. ", "energies": "Final energies are single points by PySCF, in the def2-TZVPD basis with density fitting, in SMD's continuum of water at 25 °C, with SMD18's radii for Br and I and at least 2 Å for each metal. Elements past Kr have def2's scalar-relativistic core potentials, and there is no other relativity, no spin–orbit coupling and no counterpoise correction. The second continuum is C-PCM, with 1.2 times the van der Waals radii (1.32 Å for H, and at least 2.4 Å for metals) and no surface tensions. The values in a vacuum are on the same structures. There most ions with two or more negative charges don't bind their last electrons, which only the basis holds in. CCSD(T) is a composite estimate of its basis limit in a vacuum, with ωB97M-V's solvation energy added: Hartree–Fock in quadruple zeta, MP2's correlation extrapolated from triple and quadruple zeta (both by PySCF), and Psi4's DLPNO-CCSD(T) less its local MP2 in triple zeta, with its normal cut-offs, but for a tight one on pairs and looser ones on triples. The bases are jun-cc-pV(n+d)Z for H, B to F and Al to Cl, cc-pwCVnZ for the d block, and aug-cc-pwCVnZ less its highest diffuse shell for the heavier p block, with core potentials from Cu on. The d block's outer cores and the heavier p block's d shells are correlated, and other cores are frozen. On 14 small reactions of ours, the local approximation was 0.014 eV (0.6% of their mean size) from canonical CCSD(T) on average, and at most 0.04 eV (3%), and bound every complex a little too weakly.", "charges_and_bond_orders": "Charges, Wiberg's bond orders (both in intrinsic atomic orbitals) and frontier levels are ωB97M-V's in SMD. Atoms are numbered by their lines in that point's own structure, and angles are in degrees.", "free_energies": "A free energy adds to each method's energy the zero-point and thermal terms of a rigid rotor and harmonic oscillator, with Grimme's free-rotor entropy for soft modes, at 1 mol/L. Each state is the lowest arrangement that was found for it, with no symmetry number or entropy of conformers, so values are for one bond. Changes of conformer and of hydrogen bonds, the moves of protons away from an intermediate's centre or within the reactants' and products' complexes, and a metal's uptake of water are all taken to be fast.", "barriers_and_rates": "The barrier is the largest rise in free energy along the path, from the separate reactants, their complex, or any intermediate that is reached before that rise's top. B3LYP-D4, with estimated thermal terms, judges which minima off the path are so reached. But where such a minimum seemed deep enough to raise the barrier, and its way in lay within about 30 kJ/mol of that top, ωB97M-V at 25 °C settles it for all methods. Every method's barrier is along the path that is lowest by ωB97M-V, which needn't be its own lowest. Rates are Eyring's, with no tunnelling or recrossing. The continuum is that of pure water at 25 °C at every temperature, which is a rough stand-in for a hot or concentrated bath, and its own entropy is counted in the energy. Bringing molecules together costs a gas's entropy here, so a barrier from the separate reactants probably grows too fast with temperature, by roughly 15 kJ/mol in 100 K, and these rates give no reliable activation energy."}, "known_errors": "These calculations missed their check against measurements, in every method. On 31 measured rates of molecules in water, ωB97M-V's barriers are 13 kJ/mol (17%) off on average, which is over a hundredfold in rate. It orders 49 of 53 clearly different pairs of molecules' rates rightly, but its differences are about as far off as the measured ones are large. Against 19 etch rates of Si, Ge and their compounds, each taken as one site's barrier, it's 27 kJ/mol (30%) off, and orders only 16 of 21 clear pairs rightly, so it doesn't predict selectivities. Its 22 activation energies are 30 kJ/mol (51%) too low on average. No molecule tested an oxidation, fluoride's attack on Si, or any bond of Si or Ge but Si–O, and nothing tested HfO₂, ZrO₂, a low-k film or any III–V compound but AlN. For Si–Si and Si–H bonds, ωB97M-V's barriers are 4 kJ/mol (5%) off on average against five etch rates of silicon, in baths with no oxidant. In our own tests, three new searches in place of the one, with an earlier and less thorough way of following them up, moved 102 barriers by 4 kJ/mol (6%) on average, 13 of them by over 10, and by at most 26. Converging and vibrating the structures again in a triple-zeta basis on every atom moved 21 smaller cases' barriers by 1.2 kJ/mol (1.4%) on average, and by at most 4. The forces leave out the grid's response. Adding it, on a finer grid, moved 34 structures' free energies by 0.3 kJ/mol on average (0.4% of a typical barrier), and by at most 3.", "separate_reactants": {"about": "The zero of every level is the cluster alone at 1 mol/L, and the etchant together with its waters at 1 mol/L, each in the continuum. That leaves out the coming together of F⁻ and NH₄⁺ from a dilute bath, whose free energy is −6 kJ/mol by ωB97M-V at 1 mol/L, from three waters round each. The etchant's waters are arranged as in a further search, for forms with fewer hydrogen bonds, whose softer vibrations lower the free energy. ", "cluster": {"centre": "Si2", "centre's_charge": 1.7, "centre's_neighbours": [{"atoms": "Si2–Si5", "group": "SiH₃, which leaves", "length_ang": 2.333, "bond_order": 0.93, "charge": 0.36}, {"atoms": "Si2–F1", "group": "F", "length_ang": 1.603, "bond_order": 0.65, "charge": -0.58, "hydrogen_bonds_accepted": 0, "angle_from_the_leaving_atom": 114}, {"atoms": "Si2–F3", "group": "F", "length_ang": 1.603, "bond_order": 0.65, "charge": -0.58, "hydrogen_bonds_accepted": 0, "angle_from_the_leaving_atom": 114}, {"atoms": "Si2–F4", "group": "F", "length_ang": 1.603, "bond_order": 0.65, "charge": -0.58, "hydrogen_bonds_accepted": 0, "angle_from_the_leaving_atom": 114}], "highest_filled_eV": -11.341, "lowest_empty_eV": 0.839}, "etchant_with_its_waters": {"molecules": "F⁻ + NH₄⁺ + 3 H₂O", "highest_filled_eV": -11.274, "imaginary_modes_counted_as_real_per_cm": ["50i", "33i", "23i", "15i"]}}, "mechanism": "associative: the centre takes a new group, and the bond breaks afterwards", "lowest_path_found": [{"point": "the reactants' complex", "molecules": "Si₂H₃F₃ + F⁻ + NH₄⁺ + 3 H₂O", "free_energy_at_25_C_kJ_per_mol": {"ωB97M-V": 38.8, "PBE0-D3(BJ)": 45.3, "r²SCAN-D4": 37.1, "LC-ωPBE-D3(BJ)": 46.0, "CCSD(T)": 48.1, "ωB97M-V in C-PCM": 33.1}, "energy_without_thermal_terms_by_ωB97M-V_kJ_per_mol": -34.5, "centre": "Si2", "centre's_charge": 1.64, "centre's_neighbours": [{"atoms": "Si2–Si5", "group": "SiH₃, which leaves", "length_ang": 2.316, "bond_order": 0.94, "charge": 0.37}, {"atoms": "Si2–F1", "group": "F", "length_ang": 1.607, "bond_order": 0.63, "charge": -0.58, "hydrogen_bonds_accepted": 0, "angle_from_the_leaving_atom": 124}, {"atoms": "Si2–F3", "group": "F", "length_ang": 1.62, "bond_order": 0.61, "charge": -0.59, "hydrogen_bonds_accepted": 0, "angle_from_the_leaving_atom": 111}, {"atoms": "Si2–F4", "group": "F", "length_ang": 1.618, "bond_order": 0.62, "charge": -0.59, "hydrogen_bonds_accepted": 0, "angle_from_the_leaving_atom": 113}]}, {"point": "held point 1", "what": "No lower saddle was found for this part, in which Si2–F6 forms. In its place this is the structure relaxed with Si2–F6 held apart, from which DFT falls to the bonded side when it's let go.", "force_left_on_that_bond_eV_per_ang": 0.07, "free_energy_at_25_C_kJ_per_mol": {"ωB97M-V": 41.3, "PBE0-D3(BJ)": 40.7, "r²SCAN-D4": 36.8, "LC-ωPBE-D3(BJ)": 43.7, "CCSD(T)": 46.0, "ωB97M-V in C-PCM": 41.9}, "energy_without_thermal_terms_by_ωB97M-V_kJ_per_mol": -28.9, "centre": "Si2", "centre's_charge": 1.68, "centre's_neighbours": [{"atoms": "Si2–Si5", "group": "SiH₃, which leaves", "length_ang": 2.335, "bond_order": 0.93, "charge": 0.35}, {"atoms": "Si2–F1", "group": "F", "length_ang": 1.601, "bond_order": 0.65, "charge": -0.57, "hydrogen_bonds_accepted": 0, "angle_from_the_leaving_atom": 117}, {"atoms": "Si2–F3", "group": "F", "length_ang": 1.608, "bond_order": 0.64, "charge": -0.58, "hydrogen_bonds_accepted": 0, "angle_from_the_leaving_atom": 110}, {"atoms": "Si2–F4", "group": "F", "length_ang": 1.603, "bond_order": 0.65, "charge": -0.57, "hydrogen_bonds_accepted": 0, "angle_from_the_leaving_atom": 115}, {"atoms": "Si2–F6", "group": "F", "length_ang": 3.278, "bond_order": 0, "charge": -0.69, "hydrogen_bonds_accepted": 3, "angle_from_the_leaving_atom": 78}]}, {"point": "intermediate 1", "what": "an adduct", "molecules": "Si₂H₃F₄⁻ + NH₄⁺ + 3 H₂O", "free_energy_at_25_C_kJ_per_mol": {"ωB97M-V": -16.1, "PBE0-D3(BJ)": -13.1, "r²SCAN-D4": -16.0, "LC-ωPBE-D3(BJ)": -10.8, "CCSD(T)": -8.0, "ωB97M-V in C-PCM": -19.9}, "energy_without_thermal_terms_by_ωB97M-V_kJ_per_mol": -89.4, "centre": "Si2", "centre's_charge": 1.68, "centre's_neighbours": [{"atoms": "Si2–Si5", "group": "SiH₃, which leaves", "length_ang": 2.345, "bond_order": 0.9, "charge": 0.27}, {"atoms": "Si2–F1", "group": "F", "length_ang": 1.729, "bond_order": 0.47, "charge": -0.62, "hydrogen_bonds_accepted": 1, "angle_from_the_leaving_atom": 93}, {"atoms": "Si2–F3", "group": "F", "length_ang": 1.643, "bond_order": 0.59, "charge": -0.6, "hydrogen_bonds_accepted": 0, "angle_from_the_leaving_atom": 124}, {"atoms": "Si2–F4", "group": "F", "length_ang": 1.638, "bond_order": 0.6, "charge": -0.6, "hydrogen_bonds_accepted": 0, "angle_from_the_leaving_atom": 123}, {"atoms": "Si2–F6", "group": "F", "length_ang": 1.739, "bond_order": 0.47, "charge": -0.62, "hydrogen_bonds_accepted": 1, "angle_from_the_leaving_atom": 89}]}, {"point": "saddle 1", "what": "Between the two ends of its descents, Si2–O10 forms.", "unstable_mode_per_cm": "67i", "that_mode_mostly_changes": ["Si2–O10"], "free_energy_at_25_C_kJ_per_mol": {"ωB97M-V": 8.4, "PBE0-D3(BJ)": 18.9, "r²SCAN-D4": 10.2, "LC-ωPBE-D3(BJ)": 19.5, "CCSD(T)": 21.4, "ωB97M-V in C-PCM": 3.7}, "energy_without_thermal_terms_by_ωB97M-V_kJ_per_mol": -74.4, "centre": "Si2", "centre's_charge": 1.67, "centre's_neighbours": [{"atoms": "Si2–Si5", "group": "SiH₃, which leaves", "length_ang": 2.351, "bond_order": 0.88, "charge": 0.27}, {"atoms": "Si2–F1", "group": "F", "length_ang": 1.653, "bond_order": 0.56, "charge": -0.62, "hydrogen_bonds_accepted": 0, "angle_from_the_leaving_atom": 108}, {"atoms": "Si2–F3", "group": "F", "length_ang": 1.698, "bond_order": 0.51, "charge": -0.64, "hydrogen_bonds_accepted": 0, "angle_from_the_leaving_atom": 92}, {"atoms": "Si2–F4", "group": "F", "length_ang": 1.738, "bond_order": 0.46, "charge": -0.62, "hydrogen_bonds_accepted": 1, "angle_from_the_leaving_atom": 90}, {"atoms": "Si2–F6", "group": "F", "length_ang": 1.683, "bond_order": 0.54, "charge": -0.59, "hydrogen_bonds_accepted": 1, "angle_from_the_leaving_atom": 152}, {"atoms": "Si2–O10", "group": "OH₂", "length_ang": 2.607, "bond_order": 0.12, "charge": -0.77, "hydrogen_bonds_accepted": 0, "angle_from_the_leaving_atom": 76}]}, {"point": "intermediate 2", "what": "an adduct", "molecules": "Si₂H₅OF₄⁻ + NH₄⁺ + 2 H₂O", "free_energy_at_25_C_kJ_per_mol": {"ωB97M-V": 4.2, "PBE0-D3(BJ)": 13.9, "r²SCAN-D4": 4.6, "LC-ωPBE-D3(BJ)": 13.8, "CCSD(T)": 19.4, "ωB97M-V in C-PCM": 1.0}, "energy_without_thermal_terms_by_ωB97M-V_kJ_per_mol": -80.5, "centre": "Si2", "centre's_charge": 1.68, "centre's_neighbours": [{"atoms": "Si2–Si5", "group": "SiH₃, which leaves", "length_ang": 2.379, "bond_order": 0.84, "charge": 0.22}, {"atoms": "Si2–F1", "group": "F", "length_ang": 1.733, "bond_order": 0.46, "charge": -0.62, "hydrogen_bonds_accepted": 1, "angle_from_the_leaving_atom": 91}, {"atoms": "Si2–F3", "group": "F", "length_ang": 1.704, "bond_order": 0.5, "charge": -0.65, "hydrogen_bonds_accepted": 0, "angle_from_the_leaving_atom": 93}, {"atoms": "Si2–F4", "group": "F", "length_ang": 1.685, "bond_order": 0.52, "charge": -0.64, "hydrogen_bonds_accepted": 0, "angle_from_the_leaving_atom": 97}, {"atoms": "Si2–F6", "group": "F", "length_ang": 1.716, "bond_order": 0.5, "charge": -0.6, "hydrogen_bonds_accepted": 1, "angle_from_the_leaving_atom": 171}, {"atoms": "Si2–O10", "group": "OH₂", "length_ang": 2.037, "bond_order": 0.31, "charge": -0.7, "hydrogen_bonds_accepted": 0, "angle_from_the_leaving_atom": 86}]}, {"point": "saddle 2", "what": "Between the two ends of its descents, Si2–Si5 breaks.", "unstable_mode_per_cm": "42i", "that_mode_mostly_changes": ["Si2–Si5"], "free_energy_at_25_C_kJ_per_mol": {"ωB97M-V": 65.5, "PBE0-D3(BJ)": 72.0, "r²SCAN-D4": 60.8, "LC-ωPBE-D3(BJ)": 88.1, "CCSD(T)": 77.4, "ωB97M-V in C-PCM": 65.6}, "energy_without_thermal_terms_by_ωB97M-V_kJ_per_mol": -11.1, "centre": "Si2", "centre's_charge": 2.06, "centre's_neighbours": [{"atoms": "Si2–Si5", "group": "SiH₃, which leaves", "length_ang": 3.712, "bond_order": 0.06, "charge": -0.27}, {"atoms": "Si2–F1", "group": "F", "length_ang": 1.645, "bond_order": 0.59, "charge": -0.6, "hydrogen_bonds_accepted": 0, "angle_from_the_leaving_atom": 77}, {"atoms": "Si2–F3", "group": "F", "length_ang": 1.656, "bond_order": 0.56, "charge": -0.62, "hydrogen_bonds_accepted": 0, "angle_from_the_leaving_atom": 92}, {"atoms": "Si2–F4", "group": "F", "length_ang": 1.65, "bond_order": 0.56, "charge": -0.61, "hydrogen_bonds_accepted": 0, "angle_from_the_leaving_atom": 70}, {"atoms": "Si2–F6", "group": "F", "length_ang": 1.619, "bond_order": 0.6, "charge": -0.6, "hydrogen_bonds_accepted": 0, "angle_from_the_leaving_atom": 169}, {"atoms": "Si2–O10", "group": "OH₂", "length_ang": 1.764, "bond_order": 0.52, "charge": -0.72, "hydrogen_bonds_accepted": 0, "angle_from_the_leaving_atom": 77}]}, {"point": "intermediate 3", "what": "an intermediate with the bond broken and a new group on the centre", "molecules": "SiH₂OF₄ + SiH₃⁻ + NH₄⁺ + 2 H₂O", "free_energy_at_25_C_kJ_per_mol": {"ωB97M-V": 50.4, "PBE0-D3(BJ)": 51.1, "r²SCAN-D4": 39.6, "LC-ωPBE-D3(BJ)": 70.3, "CCSD(T)": 61.0, "ωB97M-V in C-PCM": 47.9}, "energy_without_thermal_terms_by_ωB97M-V_kJ_per_mol": -18.5, "centre": "Si2", "centre's_charge": 2.08, "centre's_neighbours": [{"atoms": "Si2–Si5", "group": "SiH₃, which leaves", "length_ang": 6.039, "bond_order": 0, "charge": -0.24}, {"atoms": "Si2–F1", "group": "F", "length_ang": 1.625, "bond_order": 0.61, "charge": -0.6, "hydrogen_bonds_accepted": 0, "angle_from_the_leaving_atom": 129}, {"atoms": "Si2–F3", "group": "F", "length_ang": 1.684, "bond_order": 0.52, "charge": -0.63, "hydrogen_bonds_accepted": 1, "angle_from_the_leaving_atom": 85}, {"atoms": "Si2–F4", "group": "F", "length_ang": 1.626, "bond_order": 0.61, "charge": -0.6, "hydrogen_bonds_accepted": 0, "angle_from_the_leaving_atom": 113}, {"atoms": "Si2–F6", "group": "F", "length_ang": 1.668, "bond_order": 0.54, "charge": -0.64, "hydrogen_bonds_accepted": 0, "angle_from_the_leaving_atom": 91}, {"atoms": "Si2–O10", "group": "OH₂", "length_ang": 1.705, "bond_order": 0.59, "charge": -0.74, "hydrogen_bonds_accepted": 0, "angle_from_the_leaving_atom": 9}]}, {"point": "saddle 3", "what": "Between the two ends of its descents, H20 moves from O9 to Si5 and H23 moves from O10 to O9.", "unstable_mode_per_cm": "414i", "that_mode_mostly_changes": ["O9–H23", "O10–H23"], "free_energy_at_25_C_kJ_per_mol": {"ωB97M-V": 47.6, "PBE0-D3(BJ)": 46.7, "r²SCAN-D4": 33.6, "LC-ωPBE-D3(BJ)": 65.6, "CCSD(T)": 59.2, "ωB97M-V in C-PCM": 45.1}, "energy_without_thermal_terms_by_ωB97M-V_kJ_per_mol": -15.4, "note": "By ωB97M-V, with the thermal terms, it lies under a neighbouring minimum, and so is no barrier from that side.", "centre": "Si2", "centre's_charge": 2.08, "centre's_neighbours": [{"atoms": "Si2–Si5", "group": "SiH₃, which leaves", "length_ang": 6.005, "bond_order": 0, "charge": -0.2}, {"atoms": "Si2–F1", "group": "F", "length_ang": 1.627, "bond_order": 0.61, "charge": -0.6, "hydrogen_bonds_accepted": 0, "angle_from_the_leaving_atom": 128}, {"atoms": "Si2–F3", "group": "F", "length_ang": 1.628, "bond_order": 0.61, "charge": -0.6, "hydrogen_bonds_accepted": 0, "angle_from_the_leaving_atom": 114}, {"atoms": "Si2–F4", "group": "F", "length_ang": 1.689, "bond_order": 0.51, "charge": -0.63, "hydrogen_bonds_accepted": 1, "angle_from_the_leaving_atom": 86}, {"atoms": "Si2–F6", "group": "F", "length_ang": 1.673, "bond_order": 0.54, "charge": -0.64, "hydrogen_bonds_accepted": 0, "angle_from_the_leaving_atom": 92}, {"atoms": "Si2–O10", "group": "OH₂", "length_ang": 1.693, "bond_order": 0.61, "charge": -0.77, "hydrogen_bonds_accepted": 0, "angle_from_the_leaving_atom": 8}], "other_changing_bonds": [{"atoms": "Si5–H20", "length_ang": 2.117, "bond_order": 0.3}, {"atoms": "O9–H20", "length_ang": 1.066, "bond_order": 0.59}, {"atoms": "O9–H23", "length_ang": 1.293, "bond_order": 0.34}, {"atoms": "O10–H23", "length_ang": 1.136, "bond_order": 0.48}]}, {"point": "the products' complex", "molecules": "SiHOF₄⁻ + SiH₄ + NH₄⁺ + 2 H₂O", "free_energy_at_25_C_kJ_per_mol": {"ωB97M-V": -120.3, "PBE0-D3(BJ)": -97.6, "r²SCAN-D4": -117.1, "LC-ωPBE-D3(BJ)": -104.8, "CCSD(T)": -114.4, "ωB97M-V in C-PCM": -128.7}, "energy_without_thermal_terms_by_ωB97M-V_kJ_per_mol": -191.3, "centre": "Si2", "centre's_charge": 2.04, "centre's_neighbours": [{"atoms": "Si2–Si5", "group": "SiH₄, which leaves", "length_ang": 4.129, "bond_order": 0, "charge": 0.57}, {"atoms": "Si2–F1", "group": "F", "length_ang": 1.636, "bond_order": 0.6, "charge": -0.6, "hydrogen_bonds_accepted": 0}, {"atoms": "Si2–F3", "group": "F", "length_ang": 1.715, "bond_order": 0.49, "charge": -0.62, "hydrogen_bonds_accepted": 1}, {"atoms": "Si2–F4", "group": "F", "length_ang": 1.636, "bond_order": 0.59, "charge": -0.6, "hydrogen_bonds_accepted": 0}, {"atoms": "Si2–F6", "group": "F", "length_ang": 1.689, "bond_order": 0.52, "charge": -0.65, "hydrogen_bonds_accepted": 0}, {"atoms": "Si2–O8", "group": "OH", "length_ang": 1.652, "bond_order": 0.71, "charge": -0.89, "hydrogen_bonds_accepted": 1}]}], "barrier": {"at_25_C_kJ_per_mol": {"ωB97M-V": 81.6, "PBE0-D3(BJ)": 85.0, "r²SCAN-D4": 76.9, "LC-ωPBE-D3(BJ)": 99.0, "CCSD(T)": 85.4, "ωB97M-V in C-PCM": 85.5}, "range_over_the_methods_kJ_per_mol": 22.1, "that_range_as_percent_of_ωB97M-V's_barrier": 27, "by_ωB97M-V_it_runs": "from intermediate 1 to saddle 2", "its_parts_by_ωB97M-V_kJ_per_mol": {"energy_in_a_vacuum": 158.6, "the_continuum": -80.2, "zero_point_energy": -3.8, "thermal_enthalpy": -4.8, "minus_T_times_entropy": 12.0}, "the_same_rise_by_the_structures'_B3LYP-D4_kJ_per_mol": 101.3}, "rates": [{"celsius": 25, "barrier_by_ωB97M-V_kJ_per_mol": 81.6, "log10_of_the_rate_per_second_with_1_mol_per_L_of_etchant_with_its_parts_together": {"ωB97M-V": -1.5, "PBE0-D3(BJ)": -2.1, "r²SCAN-D4": -0.7, "LC-ωPBE-D3(BJ)": -4.5, "CCSD(T)": -2.2, "ωB97M-V in C-PCM": -2.2}}, {"celsius": 80, "barrier_by_ωB97M-V_kJ_per_mol": 83.5, "log10_of_the_rate_per_second_with_1_mol_per_L_of_etchant_with_its_parts_together": {"ωB97M-V": 0.5, "PBE0-D3(BJ)": 0.0, "r²SCAN-D4": 1.2, "LC-ωPBE-D3(BJ)": -2.0, "CCSD(T)": -0.5, "ωB97M-V in C-PCM": -0.1}}], "net_reaction": {"about": "That bond's reaction with the neutral reagent, between separate molecules in the continuum with no explicit water, each at 1 mol/L but for water, which is pure. Against eight measured equilibria, ωB97M-V's net reactions are 28 kJ/mol (109%) too favourable for the four in which HF replaces a borate's OH, and 6 (47%) off on average for the rest. Against the NBS tables (Wagman et al., J. Phys. Chem. Ref. Data 11, Suppl. 2, 1982), ωB97M-V in SMD hydrates a lone HF 14 kJ/mol (43%) too weakly, and a water 4 kJ/mol (16%) too strongly, which by itself makes the side with HF too high.", "smiles": "F + F[Si](F)(F)[SiH3] >> F[Si](F)(F)F + [SiH4]", "free_energy_at_25_C_kJ_per_mol": {"ωB97M-V": -131.4, "PBE0-D3(BJ)": -113.3, "r²SCAN-D4": -132.9, "LC-ωPBE-D3(BJ)": -116.1, "CCSD(T)": -133.4, "ωB97M-V in C-PCM": -133.7}, "energy_without_thermal_terms_by_ωB97M-V_kJ_per_mol": -126.6}, "other_saddles_or_held_points": {"about": "These are the structures' own B3LYP-D4 energies, with no thermal terms, above the reactants' complex. None is on the paths above.", "list": [{"between": ["the products' complex", "an intermediate with the bond broken and a new group on the centre"], "is_a_saddle": true, "energy_kJ_per_mol": 45.3, "changing_bonds_ang": ["Si–H 2.24", "O–H 1.17", "O–H 1.03", "O–H 1.25"]}, {"between": ["the products' complex", "intermediate 2"], "is_a_saddle": true, "energy_kJ_per_mol": 58.8, "changing_bonds_ang": ["Si–Si 3.42", "O–H 1.52", "O–H 1.03"]}, {"between": ["intermediate 2", "an intermediate with the bond broken and a new group on the centre"], "is_a_saddle": true, "energy_kJ_per_mol": 64.3, "changing_bonds_ang": ["Si–Si 3.37", "O–H 1.12", "O–H 1.31"]}]}, "starts_in_the_search": 7789, "series": ["Si–SiH₃, with F or SiH₃ on the centre, in which what changes is the number of SiH₃ groups on the centre", "Si–SiH₃, with H or F on the centre, in which what changes is the number of F groups on the centre", "Si–SiH₃, with OH or F on the centre, in which what changes is the number of F groups on the centre", "MF₃–M′H₃, in which what changes is the elements M and M′", "SiF₃ bound to a larger piece of Si or SiGe, in which what changes is the group that leaves", "SiF₃ bound to a substituted Si, in which what changes is the group that leaves", "SiF₃ bound to a dopant, in which what changes is the group that leaves", "SiF₃–SiH₃ with each etchant"], "structures_ang": {"the separate cluster": ["F 1.771 1.424 -0.032", "Si 0.214 1.066 0.100", "F -0.516 1.972 -1.004", "F -0.239 1.682 1.509", "Si -0.243 -1.211 -0.113", "H 0.232 -1.633 -1.451", "H 0.488 -1.914 0.967", "H -1.707 -1.386 0.023"], "the reactants' complex": ["F 0.677 -1.401 0.029", "Si -0.068 -1.458 1.451", "F 1.092 -2.005 2.441", "F -1.002 -2.774 1.339", "Si -1.180 0.344 2.391", "F -0.765 0.857 -1.961", "N 0.968 -0.841 -2.828", "O 0.914 2.306 -0.610", "O 1.724 0.753 1.500", "O -2.066 -0.622 -0.258", "H -0.491 0.717 3.652", "H -2.560 -0.090 2.727", "H -1.219 1.500 1.475", "H 1.103 -0.757 -3.841", "H 1.864 -0.673 -2.359", "H 0.235 -0.130 -2.484", "H 0.660 -1.795 -2.612", "H 0.443 3.092 -0.293", "H 0.233 1.783 -1.120", "H 1.879 1.338 2.256", "H 1.453 1.355 0.762", "H -2.297 -1.439 -0.724", "H -1.597 -0.060 -0.935"], "held point 1": ["F 1.770 -1.008 1.393", "Si 1.941 0.443 0.739", "F 3.530 0.691 0.773", "F 1.607 0.275 -0.819", "Si 0.824 2.200 1.795", "F -1.193 -0.490 0.525", "N -1.286 0.870 -1.697", "O -0.112 -1.288 -3.146", "O -0.311 -2.576 -0.736", "O -1.182 -0.568 3.123", "H 1.563 3.428 1.412", "H -0.577 2.267 1.332", "H 0.916 1.977 3.255", "H -0.700 1.710 -1.669", "H -1.298 0.393 -0.743", "H -2.233 1.136 -1.981", "H -0.890 0.188 -2.382", "H -0.657 -1.755 -3.796", "H -0.150 -1.843 -2.325", "H -0.634 -1.800 -0.195", "H 0.550 -2.808 -0.357", "H -0.305 -0.892 3.373", "H -1.172 -0.547 2.128"], "intermediate 1": ["F -1.812 0.979 1.715", "Si -1.693 -0.576 0.968", "F -0.277 -0.833 1.762", "F -2.995 -1.076 1.827", "Si -1.842 0.310 -1.198", "F -1.564 -2.163 0.271", "N 2.272 -0.875 0.307", "O 1.718 1.724 -0.561", "O 0.764 -2.874 -1.008", "O 0.087 2.907 1.291", "H -1.893 1.794 -1.241", "H -3.074 -0.213 -1.851", "H -0.683 -0.141 -2.014", "H 1.984 -0.942 1.288", "H 2.042 0.087 -0.050", "H 3.281 -1.038 0.237", "H 1.755 -1.602 -0.242", "H 1.099 2.180 0.064", "H 1.295 1.783 -1.431", "H -0.113 -2.691 -0.612", "H 0.646 -2.714 -1.957", "H -0.359 3.704 0.966", "H -0.635 2.270 1.471"], "saddle 1": ["F 3.349 -0.347 -0.385", "Si 1.806 -0.850 -0.077", "F 2.261 -2.400 0.448", "F 1.118 0.705 -0.438", "Si 0.917 -1.707 -2.078", "F 1.680 -0.404 1.542", "N -0.228 1.560 2.210", "O -1.023 1.869 -1.655", "O -2.216 0.644 0.450", "O -0.600 -1.616 0.572", "H -0.363 -1.055 -2.470", "H 0.664 -3.174 -2.028", "H 1.855 -1.488 -3.223", "H 0.088 2.497 1.935", "H -0.476 1.568 3.205", "H 0.532 0.877 2.039", "H -1.059 1.287 1.634", "H -3.180 0.703 0.526", "H -0.186 1.461 -1.348", "H -1.963 1.114 -0.386", "H -1.234 -0.863 0.538", "H -1.191 1.471 -2.523", "H -0.552 -1.853 1.511"], "intermediate 2": ["F -0.059 0.989 0.881", "Si -1.325 -0.146 1.219", "F -2.420 -1.439 1.403", "F -1.742 0.599 2.671", "Si -2.821 1.063 -0.181", "F -0.137 -1.106 2.001", "N 1.250 1.638 -1.443", "O 1.866 -1.079 -1.062", "O 2.536 -1.032 1.545", "O -0.736 -1.104 -0.479", "H -2.126 1.833 -1.261", "H -3.809 0.198 -0.900", "H -3.655 2.080 0.536", "H 0.661 1.861 -2.253", "H 0.675 1.620 -0.579", "H 1.655 0.684 -1.545", "H 1.996 2.337 -1.361", "H 2.264 -1.144 -0.153", "H 2.233 -1.808 -1.583", "H 2.931 -1.824 1.940", "H 1.590 -1.056 1.810", "H -1.067 -2.017 -0.501", "H 0.240 -1.147 -0.705"], "saddle 2": ["F 2.116 2.225 -0.130", "Si 1.053 1.427 -1.099", "F 1.987 0.065 -0.975", "F -0.094 2.567 -0.773", "Si -0.342 0.914 2.302", "F 1.473 1.887 -2.594", "N 1.327 -1.831 1.085", "O -0.011 -2.252 -1.462", "O -2.669 0.764 -0.604", "O -0.297 0.332 -1.401", "H -1.811 1.155 1.922", "H 0.014 2.377 2.533", "H -0.622 0.559 3.761", "H 1.212 -2.557 1.800", "H 0.885 -2.131 0.196", "H 2.325 -1.659 0.927", "H 0.860 -0.926 1.413", "H -0.858 -2.728 -1.481", "H 0.496 -2.593 -2.217", "H -2.519 0.952 0.346", "H -3.084 1.567 -0.961", "H -1.269 0.558 -1.132", "H -0.171 -0.672 -1.455"], "intermediate 3": ["F 0.734 2.900 -2.674", "Si 0.337 1.360 -2.341", "F -1.147 1.861 -1.725", "F -0.420 0.509 -3.501", "Si 0.896 -1.699 2.835", "F 1.827 0.822 -2.865", "N -3.015 0.147 -0.410", "O 2.726 -0.648 -0.180", "O -0.753 0.580 1.226", "O 0.672 0.667 -0.820", "H 1.515 -1.549 4.219", "H 2.205 -2.028 2.102", "H 0.420 -3.140 2.979", "H -2.297 0.220 0.346", "H -2.694 0.738 -1.190", "H -3.927 0.475 -0.072", "H -3.099 -0.827 -0.724", "H 2.967 -1.332 -0.826", "H 2.503 -1.136 0.642", "H -0.286 -0.136 1.812", "H -0.743 1.400 1.747", "H 1.539 0.127 -0.611", "H 0.042 0.690 0.031"], "saddle 3": ["F 0.651 2.825 -2.709", "Si 0.270 1.279 -2.375", "F -0.492 0.426 -3.534", "F -1.223 1.776 -1.761", "Si 0.916 -1.682 2.810", "F 1.760 0.759 -2.930", "N -3.060 0.083 -0.422", "O 2.713 -0.756 -0.280", "O -0.720 0.486 1.160", "O 0.613 0.595 -0.864", "H 0.463 -3.121 2.999", "H 1.461 -1.432 4.207", "H 2.258 -1.993 2.139", "H -2.345 0.118 0.335", "H -2.713 0.681 -1.188", "H -3.962 0.435 -0.079", "H -3.175 -0.881 -0.755", "H 2.545 -1.150 0.601", "H 3.513 -0.217 -0.166", "H -0.226 -0.237 1.766", "H -0.699 1.321 1.659", "H 1.484 0.088 -0.684", "H -0.032 0.597 0.071"], "the products' complex": ["F -0.099 -0.091 -3.295", "Si -0.488 -0.552 -1.774", "F -1.536 0.801 -1.665", "F -1.794 -1.524 -1.616", "Si -1.109 -1.413 2.217", "F 0.500 -1.913 -1.932", "N 2.446 -1.639 0.384", "O 0.406 -0.057 -0.476", "O -1.131 3.483 -1.370", "O 0.042 2.282 0.815", "H -2.052 -0.496 1.534", "H 0.105 -0.672 2.637", "H -1.768 -1.983 3.419", "H 1.669 -0.997 0.058", "H 2.888 -1.260 1.229", "H 3.153 -1.732 -0.354", "H 2.061 -2.566 0.594", "H -1.974 3.936 -1.218", "H -1.374 2.566 -1.616", "H -0.727 -2.518 1.306", "H -0.342 2.867 0.120", "H 0.218 0.808 -0.025", "H 0.904 2.671 1.029"]}, "run_times": ["search by a learned potential (OrbMol-v2) plus a model of solvation, 2 runs (15 to 23 atoms): 397 to 1,324 s each on 16 vCPUs (AMD EPYC, Intel Xeon).", "convergence of saddles, with the descents to their ends, by B3LYP-D4 in C-PCM water, in PySCF, 7 runs (23 atoms): 539 to 1,127 s each on 8 vCPUs (AMD EPYC, Intel Xeon).", "relaxation of the lowest candidates by B3LYP-D4 in C-PCM water, in PySCF, 6 runs (23 atoms): 43 to 396 s each on 8 vCPUs (AMD EPYC, Intel Xeon).", "vibrations by B3LYP-D4 in C-PCM water, in PySCF, 9 runs (23 atoms): 522 to 730 s each on 16 vCPUs (AMD EPYC, Intel Xeon).", "def2-TZVPD single points in PySCF, in four functionals in SMD water, and in ωB97M-V also in C-PCM and a vacuum, 16 runs (2 to 23 atoms): 11 to 1,141 s each on 4 vCPUs (AMD EPYC, Intel Xeon).", "search by a learned potential (OrbMol-v2) plus a model of solvation, 4 runs (2 to 8 atoms): 11 to 22 s each on 4 vCPUs (AMD EPYC, Intel Xeon).", "relaxation of the lowest candidates by B3LYP-D4 in C-PCM water, in PySCF, 5 runs (2 to 15 atoms): 12 to 152 s each on 4 vCPUs (AMD EPYC, Intel Xeon).", "vibrations by B3LYP-D4 in C-PCM water, in PySCF, 5 runs (2 to 15 atoms): 7 to 250 s each on 4 vCPUs (AMD EPYC, Intel Xeon)."]}